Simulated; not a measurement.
{"formula": "Ba3V2O8", "space_group": "R-3m", "property": "relaxed structure and ground state", "method": {"name": "rev-vdW-DF2", "program": "VASP 6.6.1", "in_general": "The crystal is relaxed with density functional theory in VASP, a plane-wave PAW code, using rev-vdW-DF2, a nonlocal van der Waals functional, with spin. DFT starts from a learned potential's guess (PET-MAD or PET-OMat) where that lies near the starting structure, and from the starting structure too where the guess goes far. A few collinear magnetic orders are tried wherever a moment survives, and the relaxation keeps the starting symmetry unless such an order lowers it. All this is at 0 K, for perfectly ordered crystals, without zero-point energy, spin–orbit coupling or a Hubbard U. VASP gives the energies, forces and stresses, and our own optimiser moves the atoms and the cell, with the stress corrected for the finite cutoff."}, "structure": {"cell": {"a": 5.776, "c": 21.333}, "sites": [["Ba", "3a", 0, 0, 0], ["Ba", "6c", 0, 0, 0.2051], ["V", "6c", 0, 0, 0.4072], ["O", "6c", 0, 0, 0.3272], ["O", "18h", 0.1621, 0.8379, 0.5654]], "relaxed_in": "rev-vdW-DF2", "starting_structure": "a measured one from the Crystallography Open Database", "before_relaxation": {"space_group": "R-3m", "cell": {"a": 5.773, "c": 21.339}, "sites": [["Ba", "3a", 0, 0, 0], ["Ba", "6c", 0, 0, 0.2051], ["V", "6c", 0, 0, 0.4073], ["O", "6c", 0, 0, 0.3282], ["O", "18h", 0.1616, 0.8384, 0.5655]]}}, "values": {"volume_Å3_per_atom": 15.8, "density_g_per_cm3": 5.19, "formation_energy_eV_per_atom": -3.073, "band_gap_eV": 3.71, "least_direct_gap_eV": 3.88, "magnetic_order": "none"}, "measured": ["Measured at an unlisted temperature: a = 5.773 Å and c = 21.339 Å (Solid State Sciences 10, 370, 2008; COD 9017819). The relaxed volume is 0.1% larger. In the measured cell, the relaxed fractional coordinates put every atom within 0.03 Å of its measured place."], "notes_on_the_results": {"notes": ["Relaxed Ba₃V₂O₈: space group R-3m, 13 atoms in the primitive cell, 15.80 Å³ per atom, 5.19 g/cm³", "Neighbours: Ba1 has 12 O (6 at 2.76 and 6 at 3.34 Å). Ba2 has 10 O (1 at 2.60, 3 at 2.80 and 6 at 2.95 Å). V has 4 O (1 at 1.71 and 3 at 1.72 Å) [VO₄ tetrahedron]. O1 has 1 V at 1.71 Å and 4 Ba (1 at 2.60 and 3 at 3.34 Å). O2 has 1 V at 1.72 Å and 4 Ba (1 at 2.76, 1 at 2.80 and 2 at 2.95 Å). The shortest Ba–V distance is 3.53 Å, Ba–Ba 3.72 Å and V–V 3.96 Å.", "Formation energy: −3.073 eV per atom, from bcc Ba (space group Im-3m), bcc V (space group Im-3m) and O₂ molecules.", "Magnetism: no moments survive from a start with parallel spins.", "Band gap (rev-vdW-DF2): 3.71 eV, indirect, from the zone-boundary point k = (0, 0, 1.5) to the zone-boundary point k = (0.5, 0, 0.5). The least direct gap is 3.88 eV, at the zone-boundary point k = (0.5, 0, 0.5). Here k is in the reciprocal axes of the conventional cell."]}, "run_times": {"this_calculation": ["VASP, rev-vdW-DF2 single point, 2 runs (13 atoms): 59 s (25 k-points, spin-polarised, light settings) and 1.7 min (108 k-points) on 16 vCPUs (AMD EPYC).", "The learned potential PET-OMat, finite-difference Hessian to precondition DFT's relaxation (13 atoms): 8 s on 4 vCPUs (Intel Xeon).", "VASP, rev-vdW-DF2 relaxation (13 atoms, 25 k-points, 4 steps): 2.5 min on 16 vCPUs (AMD EPYC).", "VASP, rev-vdW-DF2 single point with band energies (13 atoms, 4×4×4 k-mesh, bands at 95 k-points): 4.0 min on 16 vCPUs (Intel Xeon).", "Together these used 2.4 vCPU-hours."]}}